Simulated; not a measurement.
{"step": "CH3CCH* → CH3CC* + H*", "face": "Ir(111)", "about": "Part of a network of reactions for the thermal atomic layer deposition of Ir on itself. The slab was cut from the crystal at rev-vdW-DF2's lattice (a = 3.859 Å), and is 11.1 Å thick, with its lowest 67% of atoms held. In rev-vdW-DF2's tests of this slab with Cl, CO and an adatom, a finer k-mesh than the energies' moved an energy of adsorption by up to 0.02 eV (1.0%), a wider cell (where the site was the same) by 0.05 eV (2.3%), and more held layers by 0.06 eV (2.9%), where the percentages are of those energies' mean size.", "method": "Plane-wave PAW DFT in our DFT code. rev-vdW-DF2 made the structures and vibrations, from starts that learned potentials proposed, and r²SCAN+rVV10, optB88-vdW and RPBE are single points on those structures. optB88-vdW is close kin to rev-vdW-DF2, so their agreement shows little, and RPBE has no dispersion, so it binds large fragments too weakly. A star marks what is adsorbed. Each fragment is alone in its cell on a clean face, where a film that grows is crowded and rough. Energies are electronic, with no zero-point energy unless they say so. The slab is Ir96, with its lowest 64 atoms held, in a cell of 1.03 nm² by 27.5 Å, with a dipole correction. Its k-mesh is 2×2 shifted for structures and 3×3 shifted for energies, which are extrapolated from a Gaussian smearing of 0.2 eV. Each energy had a search for lower electronic states. rev-vdW-DF2's also tested for a magnet, and the other methods have spin only where it found one. Wavenumbers are with the slab held still, so by the reduced mass the stretch of a bond to one of its atoms is too low, by up to about half where that atom is much the lighter. Reactants and products are each at their lowest found, and apart, from runs that aren't among those timed here. Free molecules and solids were relaxed in rev-vdW-DF2 too, in cells and meshes of their own, and each method has one cutoff for them and the slab. Atoms count as bonded within 1.22 times the sum of their covalent radii plus 0.1 Å, and hollows of different stacking aren't told apart.", "search": "The learned potential PET-MAD began 18 scans and 40 guesses with the bonds half made, and refined the lowest, which it also tried at 24 other places. Another learned potential climbed from 32 copies of the lowest tops. DFT tried 4 of the lowest paths, and a lower one may exist. Moves between sites and conformers are taken to be faster than the step. One calculator jumped between all these structures, which is the likely cause of any warning on its trajectory's energy.", "known_errors": ["Against 15 barriers of small molecules on Ru, Rh, Ir and NiAl, derived from measurements (three are those of functionals that match molecular beams, one of them RPBE), the mean absolute error was 0.41 eV (46% of the mean size) in rev-vdW-DF2, 0.50 (55%) in r²SCAN+rVV10, 0.35 (39%) in optB88-vdW and 0.16 (18%) in RPBE. On average rev-vdW-DF2 put the 7 from the gas 0.56 eV (77%) too low, the 5 splittings on the surface 0.29 eV (31%) too low and the 3 recombinations 0.28 eV (22%) too high. In rev-vdW-DF2, 29 differences between them of over 0.2 eV (0.87 on average) were 58% off, and 86% had the right sign. So rev-vdW-DF2 missed our pass mark (0.2 eV and 25%, with differences under 50% off and 85% right in sign). RPBE met it. Trends between faces are barely tested. No measured case had a halogen, a precursor or a large ligand, or was on Mo or a silicide.", "A random 162 steps were searched again on PET-MAD alone, about three times as hard and from another seed. In rev-vdW-DF2 its top was over 0.1 eV lower (about 14% of a typical barrier) in 24, and that much higher in 11. Only 10 of the lower ones were converged saddles that lead to the products, and those were at most 0.5 eV lower.", "As a test of the program alone, VASP made r²SCAN+rVV10 single points on the same structures for 1099 steps of smaller fragments without spin. Its barriers differed from our DFT code's by a mean 0.004 eV (0.6% of their mean size), and by at most 0.03."], "outcome": "The top is a saddle that was converged on DFT's forces, with a negative curvature along its mode. DFT relaxations from its two sides gave the structures before and after it. Those could stop at 0.05 eV/Å, so either may be a shelf and no true minimum.", "top_above_the_reactants_eV": {"rev-vdW-DF2": 1.25, "r²SCAN+rVV10": 1.25, "optB88-vdW": 1.32, "RPBE": 1.23, "range": "0.09 eV, 7% of their mean size (0.07 eV without RPBE)"}, "top_above_the_free_molecule_eV": {"rev-vdW-DF2": -1.8, "r²SCAN+rVV10": -2.14, "optB88-vdW": -1.58, "RPBE": -0.86, "range": "1.28 eV, 80% of their mean size (0.56 eV without RPBE)", "signs": "agree"}, "reaction_energy_eV": {"rev-vdW-DF2": 0.49, "r²SCAN+rVV10": 0.39, "optB88-vdW": 0.54, "RPBE": 0.51, "range": "0.15 eV, 31% of their mean size (0.15 eV without RPBE)", "signs": "agree"}, "rates": {"about": "By transition-state theory, at kT/h over the highest in free energy of the top and the two sides, with no tunnelling, diffusion or count of equivalent paths. Where two fragments meet, a constant is per site, and is to be multiplied by both coverages. The adsorbate's atoms vibrate harmonically on a rigid slab, with imaginary modes and those under 50 cm⁻¹ raised to that, which understates the entropy of what is loosely bound.", "°C": [200, 300, 400], "forward": {"rev-vdW-DF2_zero_point_change_to_the_top_eV": -0.16, "rev-vdW-DF2_prefactor_over_the_top_at_300_°C_per_s": "3.4e+13", "log10_rate_constant_per_s": {"rev-vdW-DF2": [1.8, 3.9, 5.4], "r²SCAN+rVV10": [1.9, 4.0, 5.5], "optB88-vdW": [1.0, 3.3, 4.9], "RPBE": [2.0, 4.1, 5.6], "range": [1.0, 0.8, 0.7], "range_without_RPBE": [0.9, 0.7, 0.6]}}, "backward": {"rev-vdW-DF2_zero_point_change_to_the_top_eV": -0.04, "rev-vdW-DF2_prefactor_over_the_top_at_300_°C_per_s": "9.8e+12", "log10_rate_constant_per_s": {"rev-vdW-DF2": [5.3, 6.6, 7.6], "r²SCAN+rVV10": [4.3, 5.8, 6.9], "optB88-vdW": [5.0, 6.4, 7.4], "RPBE": [5.7, 7.0, 7.9], "range": [1.4, 1.2, 1.0], "range_without_RPBE": [1.0, 0.8, 0.7]}}, "from_the_gas": {"about": "Of an ideal gas that is trapped at every collision, and then either leaves or takes this step, on 15 sites a nm².", "collisions_per_site_and_s_at_10_Pa": [13000.0, 12000.0, 11000.0], "log10_chance_per_collision": {"rev-vdW-DF2": [0.0, 0.0, 0.0], "r²SCAN+rVV10": [0.0, 0.0, 0.0], "optB88-vdW": [0.0, 0.0, 0.0], "RPBE": [0.0, 0.0, 0.0], "range": [0.0, 0.0, 0.0], "range_without_RPBE": [0.0, 0.0, 0.0]}}}, "in_rev-vdW-DF2": {"apart": {"CH3CCH*": "C to 2 Ir (×2)", "CH3CC*": "C to 3 Ir; C to 2 Ir", "H*": "H to 1 Ir"}, "along_the_path": {"before": {"eV_against_the_top_on_the_structures_mesh": -1.21, "parting_C1–H2_Å": 1.1, "bonded": "C to 2 Ir (×2)"}, "top": {"eV_against_the_top_on_the_structures_mesh": 0.0, "parting_C1–H2_Å": 1.43, "bonded": "C to 3 Ir; H to 1 Ir; C to 1 Ir"}, "after": {"eV_against_the_top_on_the_structures_mesh": -0.51, "parting_C1–H2_Å": 2.52, "bonded": "C to 3 Ir; H to 1 Ir; C to 1 Ir"}}, "at_the_top": {"bonds_to_the_slab_Å": {"C1–Ir(s)": [2.01, 2.06, 2.19], "H2–Ir(s)": [1.72], "C3–Ir(s)": [1.94]}, "own_bonds_Å": {"C1–C3": 1.4, "C3–C4": 1.47, "C4–H5": 1.1, "C4–H6": 1.1, "C4–H7": 1.1}, "bader_charge_e": -0.22, "bader_charges_e": {"C1": -0.34, "H2": 0.04, "C3": -0.14, "C4": 0.05, "H5": 0.06, "H6": 0.05, "H7": 0.05}, "work_function_eV": {"clean": 5.75, "with_it": 4.79}, "d_band_centre_of_the_bonded_atoms_when_clean_eV": -2.13, "largest_move_of_a_slab_atom_Å": 0.2, "wavenumbers_cm-1": "794i 56 102 147 282 308 432 455 531 653 914 934 1037 1326 1393 1406 1420 1768 2920 2974 3041", "structure_Å": "C1 0.00 0.00 1.38; H2 -0.02 1.36 1.81; C3 0.95 -0.83 1.99; C4 1.21 -1.37 3.33; H5 0.28 -1.79 3.76; H6 1.99 -2.13 3.31; H7 1.53 -0.54 3.99; Ir(s) -1.30 -0.82 0.09; Ir(s) 1.60 -0.86 0.17; Ir(s) 0.14 1.62 0.12"}}, "notes": ["No barrier was sought between the gas and its adsorbed state."], "run_times": ["a search for a fragment's poses with the learned potential PET-MAD (103 atoms): 724 s on 16 vCPUs (AMD EPYC).", "a search for a step's saddles with the learned potential PET-MAD (103 atoms): 460 s on 16 vCPUs (AMD EPYC).", "rev-vdW-DF2 search for a saddle and its ends in our DFT code, with the learned potential PET-MAD choosing the steps, 2 runs (103 atoms): 937 to 1,450 s each on 16 vCPUs (AMD EPYC).", "rev-vdW-DF2 relaxation of a slab in our DFT code (96 atoms): 58 s on 16 vCPUs (AMD EPYC).", "rev-vdW-DF2 single point on a slab in our DFT code, with a search for lower electronic states, 3 runs (96 to 103 atoms): 30 to 620 s each on 16 vCPUs (AMD EPYC).", "r²SCAN+rVV10 single point on a slab in our DFT code, with a search for lower electronic states, 2 runs (96 to 103 atoms): 206 to 358 s each on 16 vCPUs (AMD EPYC).", "optB88-vdW single point on a slab in our DFT code, with a search for lower electronic states, 2 runs (96 to 103 atoms): 52 to 84 s each on 16 vCPUs (AMD EPYC).", "RPBE single point on a slab in our DFT code, with a search for lower electronic states, 2 runs (96 to 103 atoms): 39 to 57 s each on 16 vCPUs (AMD EPYC).", "searches for saddles and their ends with a learned potential, and not DFT (103 atoms): 11 s on one shared H100.", "rev-vdW-DF2 force constants of an adsorbate by finite differences in our DFT code, 2 runs (103 atoms): 518 to 798 s each on 16 vCPUs (AMD EPYC)."]}